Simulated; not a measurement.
{"formula": "C15H12F3N3", "space_group": "P-1", "property": "orbital make-up of the electronic states", "method": {"name": "r²SCAN+rVV10, with Löwdin's projections of the states", "program": "our DFT code", "known_error": "In our tests on 61 crystals, our DFT code and VASP agreed within 0.05 eV on a centre and 1 point on a share nine times in ten, but another choice of orbitals often changes a share by 10 to 60% of itself, and typically moves a centre by 0.1 eV, or by 0.3 for an early metal's d and 0.7 for a metal's p."}, "notes": ["Our DFT code projects the states on free atoms' orbitals, made orthogonal by Löwdin's method, and our own script averages over energy, so counts and shares are approximate.", "A shell's centre is the mean energy of the middle 80% of its filled states, over all its element's atoms, and its marks are the means around their 10% and 90% points. Its count includes its share of the bonds, so a formally empty shell has one too.", "Energies are from the valence-band top, and states are counted down to −12 eV. A shell may have gaps between its marks, so its centre is a mean and needn't be a level. Weight in a distant band can pull a mark far out, and the centre too.", "The shares of the highest filled and the lowest empty state are means over any states that are degenerate with them. Those within 0.3 eV can differ, since a flatter band nearby can outweigh that state.", "The rest of the states lies in shells that aren't named, such as most elements' outer s, or in no orbital, as between the atoms.", "The remaining notes are on the crystal's structure and ground state.", "In a crystal of molecules, the gap in r²SCAN+rVV10 was typically 35 to 45% narrower than by G₀W₀ in our tests."], "caution": "Some of these results are doubtful; see the notes after them.", "structure": {"cell": {"a": 4.668, "b": 10.914, "c": 13.532, "alpha": 111.98, "beta": 95.39, "gamma": 101.11}, "sites": [["C", "2i", 0.02, 0.0544, 0.3722], ["C", "2i", 0.0312, 0.0931, 0.7018], ["C", "2i", 0.0546, 0.6823, 0.2455], ["C", "2i", 0.1165, 0.8214, 0.3199], ["C", "2i", 0.2167, 0.8732, 0.0156], ["C", "2i", 0.2234, 0.4664, 0.186], ["C", "2i", 0.2219, 0.5914, 0.2674], ["C", "2i", 0.2652, 0.6686, 0.6676], ["C", "2i", 0.2939, 0.2818, 0.8644], ["C", "2i", 0.3857, 0.3827, 0.2077], ["C", "2i", 0.389, 0.6289, 0.3703], ["C", "2i", 0.4303, 0.8307, 0.077], ["C", "2i", 0.4453, 0.4542, 0.6092], ["C", "2i", 0.4446, 0.5795, 0.6901], ["C", "2i", 0.4851, 0.7014, 0.052], ["H", "2i", -0.0102, 0.8153, 1.0058], ["H", "2i", 0.0308, 0.6305, 0.6676], ["H", "2i", 0.1002, 0.4371, 0.1053], ["H", "2i", 0.2283, 0.9813, 0.0589], ["H", "2i", 0.2821, 0.862, 0.3926], ["H", "2i", 0.2623, 0.8561, 0.9343], ["H", "2i", 0.337, 0.7734, 0.7278], ["H", "2i", 0.3165, 0.4223, 0.5288], ["H", "2i", 0.2795, 0.6694, 0.5877], ["H", "2i", 0.3837, 0.2858, 0.1438], ["H", "2i", 0.3806, 0.6071, 0.9833], ["H", "2i", 0.3872, 0.7228, 0.4362], ["N", "2i", 0.1474, 0.3663, 0.8443], ["N", "2i", 0.2349, 0.1431, 0.7941], ["N", "2i", 0.3996, 0.0744, 0.8294], ["F", "2i", 0.1312, 0.138, 0.3264], ["F", "2i", 0.2127, 0.0843, 0.4632], ["F", "2i", 0.2326, 0.9156, 0.5969]], "relaxed_in": "r²SCAN+rVV10", "starting_structure": "a measured one from the Crystallography Open Database"}, "values": {"filled_shells": {"C 2p": {"electrons_per_atom": 2.7, "centre_eV": -5.08, "lower_mark_eV": -9.7, "upper_mark_eV": -1.2}, "H 1s": {"electrons_per_atom": 0.7, "centre_eV": -5.51, "lower_mark_eV": -9.7, "upper_mark_eV": -3.1}, "N 2p": {"electrons_per_atom": 3.3, "centre_eV": -4.73, "lower_mark_eV": -10.1, "upper_mark_eV": -0.9}, "F 2p": {"electrons_per_atom": 5.1, "centre_eV": -6.82, "lower_mark_eV": -10.4, "upper_mark_eV": -5.0}}, "shares_within_0.3_eV_of_the_valence_band_top_percent": {"C 2p": 68, "N 2p": 30, "H 1s": 1, "the rest": 1}, "shares_within_0.3_eV_of_the_conduction_band_bottom_percent": {"C 2p": 63, "N 2p": 31, "F 2p": 2, "H 1s": 1, "the rest": 3}, "shares_of_the_highest_filled_state_percent": {"C 2p": 69, "N 2p": 28, "H 1s": 2, "the rest": 1}, "shares_of_the_lowest_empty_state_percent": {"C 2p": 61, "N 2p": 32, "F 2p": 2, "H 1s": 1, "the rest": 3}}, "ground_state": {"method": "r²SCAN+rVV10", "program": "our DFT code", "energy_above_hull_meV_per_atom": 312, "magnetic_order": "none"}, "notes_on_the_results": {"notes": ["What a shell has below the lowest energy that is counted, as in the 2s bands of N, O and F, is left out, so its count can be short. That limit may run through a band here, so the marks and centres of N 2p and F 2p may depend on it.", "The remaining notes are on the crystal's structure and ground state.", "Its volume ends 9% smaller than in the measured structure from which it began. The calculation leaves out thermal and zero-point expansion."]}, "run_times": {"this_property": ["Our DFT code, r²SCAN+rVV10 single point with density of states (66 atoms, 54 k-points, 360-point k-mesh for the density of states): 6.0 min on 16 vCPUs (Intel Xeon)."]}}